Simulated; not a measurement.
{"formula": "RuPd2Pt2", "space_group": "R-3m", "property": "relaxed structure and formation energy", "method": {"name": "r²SCAN", "program": "dft", "known_error": "On alloys and other crystals with few anions or none in our tests, it missed measured formation enthalpies by 0.05 eV per atom and volumes by 1.5% on average. Its competing phases and elements may have used any of our builds. Put on one zero, their energies agreed within 0.13 meV per atom in nine of ten, but about one magnetic run in fifty ended in another state."}, "notes": ["A learned potential took the relaxation's first steps, and DFT finished it. No distortion of lower symmetry was looked for, except any that an order of spins or orbitals brings, so the crystal may be unstable against one.", "The values with spin–orbit coupling rest on a further run, with no atom moved. All the others leave it out.", "The hull is built from a list of measured and predicted phases of these elements, in the same method. Most of those were relaxed by a learned potential and then loosely by DFT, which in a few left the potential's cell as it was.", "In our tests the cohesive energies of 22 transition metals missed by 0.4 eV per atom on average, and a compound carries its elements' errors in proportion.", "The states at the Fermi level are averaged over about 0.1 eV.", "The formation energy is relative to hcp Ru, fcc Pd (ferromagnetic in r²SCAN, unlike the real metal; the moments lower that metal by about 10 meV per Pd atom) and fcc Pt.", "Our list of phases has no other structure of this formula, so none was compared."], "values": {"formation_energy_eV_per_atom": 0.018, "energy_above_hull_meV_per_atom": 52, "cohesive_energy_eV_per_atom": 5.15, "band_gap_eV": 0.0, "states_at_fermi_level_per_eV_per_atom": 1.45, "unenhanced_sommerfeld_coefficient_mJ_per_K2_per_mol_of_atoms": 3.42, "density_g_per_cm3": 15.82, "volume_Å3_per_atom": 14.78, "magnetic_order": "none", "formation_energy_with_spin_orbit_eV_per_atom": 0.013, "band_gap_with_spin_orbit_eV": 0.0, "states_at_fermi_level_with_spin_orbit_per_eV_per_atom": 1.39, "dimensions_of_bonding": 3, "is_polar": false, "nearest_neighbours_Å": {"Ru–Pt": 2.69, "Pd–Pd": 2.75}, "neighbours": {"Ru": "6 Pt at 2.69 Å and 6 Ru at 2.75 Å [cuboctahedron]", "Pd": "9 Pd (6 at 2.75 and 3 at 2.77 Å) and 3 Pt at 2.82 Å [cuboctahedron]", "Pt": "3 Ru at 2.69 Å, 6 Pt at 2.75 Å and 3 Pd at 2.82 Å [anticuboctahedron]"}, "lowest_mixture_of_other_formulas": [{"formula": "Pd5Pt3", "space_group": "R-3m", "share_of_atoms": 0.64, "formation_energy_eV_per_atom": -0.035, "structure_is_from": "Alexandria"}, {"formula": "RuPt", "space_group": "P4/nmm", "share_of_atoms": 0.32, "formation_energy_eV_per_atom": -0.037, "structure_is_from": "Alexandria"}, {"formula": "Ru", "share_of_atoms": 0.04}], "energy_above_that_mixture_meV_per_atom": 52}, "structure": {"cell": {"a": 2.753, "c": 33.761}, "sites": [["Ru", "3a", 0, 0, 0], ["Pd", "6c", 0, 0, 0.1331], ["Pt", "6c", 0, 0, 0.3976]], "relaxed_in": "r²SCAN", "before_relaxation": {"source": "a calculated one from the Alexandria database", "space_group": "R-3m", "cell": {"a": 2.781, "c": 34.022}, "sites": [["Ru", "3a", 0, 0, 0], ["Pd", "6c", 0, 0, 0.1331], ["Pt", "6c", 0, 0, 0.3976]]}}, "notes_on_the_results": {"notes": ["No lower state came from starting with parallel or opposed spins."]}, "run_times": {"relaxation_and_ground_state": ["The learned potential PET-MAD, first guess at the structure, which DFT may not use (5 atoms): 11 s on 4 vCPUs (Intel Xeon).", "r²SCAN single point, 13 runs: from 7 s (5 atoms, 784 k-points, light settings) to 29 s (10 atoms, 392 k-points, spin-polarised, light settings) on 4 vCPUs, summing to 4.0 min.", "r²SCAN single point, 5 runs (10 atoms, spin-polarised): from 13 s to 19 s (both of those: 392 k-points, light settings) on 16 vCPUs (AMD EPYC), summing to 75 s.", "r²SCAN relaxation (5 atoms, 675 k-points, 5 steps): 18 s on 4 vCPUs (Intel Xeon).", "r²SCAN single point with band energies (5 atoms, 675 k-points, bands at 315 k-points): 33 s on 4 vCPUs (Intel Xeon).", "r²SCAN single point with density of states (5 atoms, 289 k-points, 2,312-point k-mesh for the density of states): 21 s on 4 vCPUs (Intel Xeon).", "r²SCAN+SOC single point with density of states (5 atoms, 289 k-points, 2,312-point k-mesh for the density of states): 13 s on 16 vCPUs (AMD EPYC).", "Together these used 45 vCPU-minutes."]}}